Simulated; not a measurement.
{"formula": "Th3WN6", "space_group": "Cmc2_1", "property": "orbital make-up of the electronic states", "method": {"name": "r²SCAN, with Löwdin's projections of the states", "program": "our DFT code", "known_error": "In our tests on 61 crystals, our DFT code and VASP agreed within 0.05 eV on a centre and 1 point on a share nine times in ten, but another choice of orbitals often changes a share by 10 to 60% of itself, and typically moves a centre by 0.1 eV, or by 0.3 for an early metal's d and 0.7 for a metal's p."}, "notes": ["Our DFT code projects the states on free atoms' orbitals, made orthogonal by Löwdin's method, and our own script averages over energy, so counts and shares are approximate.", "A shell's centre is the mean energy of the middle 80% of its filled states, over all its element's atoms, and its marks are the means around their 10% and 90% points. Its count includes its share of the bonds, so a formally empty shell has one too.", "What a shell has below the lowest energy that is counted, as in the 2s bands of N, O and F, is left out, so its count can be short.", "Energies are from the valence-band top, and states are counted down to −12 eV. A shell may have gaps between its marks, so its centre is a mean and needn't be a level. Weight in a distant band can pull a mark far out, and the centre too.", "The shares of the highest filled and the lowest empty state are means over any states that are degenerate with them. Those within 0.3 eV can differ, since a flatter band nearby can outweigh that state.", "In reality the 5f states of Th are much changed by spin–orbit coupling and by correlation, which are left out, so their figures are only a rough guide.", "The rest of the states lies in shells that aren't named, such as most elements' outer s, or in no orbital, as between the atoms. Most metals' empty p shells aren't projected on, so their neighbours' counts and shares take in part of that weight.", "The d shell of Th is wide enough to take in part of the neighbours' states, so its weight in the filled states can be too high.", "The f shell of Th is empty in the free atom, so its count is mixed in from other states, and its weight in the filled states depends much on the projection.", "r²SCAN puts the empty f levels of Th too low, so their share of the lowest empty states can be too high.", "The remaining notes are on the crystal's structure and ground state.", "The gap in r²SCAN is typically 20 to 30% too narrow, by our tests."], "values": {"filled_shells": {"Th 6d": {"electrons_per_atom": 1.7, "centre_eV": -2.6, "lower_mark_eV": -6.8, "upper_mark_eV": -1.1}, "Th 5f": {"electrons_per_atom": 0.6, "centre_eV": -1.37, "lower_mark_eV": -4.6, "upper_mark_eV": -0.4}, "W 5d": {"electrons_per_atom": 3.5, "centre_eV": -3.71, "lower_mark_eV": -4.4, "upper_mark_eV": -2.1}, "N 2p": {"electrons_per_atom": 3.9, "centre_eV": -2.09, "lower_mark_eV": -4.0, "upper_mark_eV": -0.6}}, "shares_within_0.3_eV_of_the_valence_band_top_percent": {"N 2p": 76, "Th 5f": 14, "Th 6d": 4, "W 5d": 1, "the rest": 5}, "shares_within_0.3_eV_of_the_conduction_band_bottom_percent": {"Th 6d": 39, "Th 5f": 27, "W 5d": 15, "N 2p": 12, "the rest": 8}, "shares_of_the_highest_filled_state_percent": {"N 2p": 75, "Th 5f": 16, "Th 6d": 4, "W 5d": 1, "the rest": 4}, "shares_of_the_lowest_empty_state_percent": {"Th 6d": 39, "Th 5f": 23, "W 5d": 14, "N 2p": 12, "the rest": 12}}, "structure": {"cell": {"a": 9.417, "b": 11.947, "c": 5.748}, "sites": [["Th", "4a", 0, 0.1015, 0], ["Th", "8b", 0.2002, 0.3959, 0.0258], ["W", "4a", 0, 0.3055, 0.566], ["N", "4a", 0, 0.2895, 0.2371], ["N", "4a", 0, 0.4504, 0.6817], ["N", "8b", 0.1518, 0.2412, 0.7231], ["N", "8b", 0.1593, 0.008, 0.2672]], "relaxed_in": "r²SCAN", "starting_structure": "a calculated one from the Open Quantum Materials Database"}, "ground_state": {"method": "r²SCAN", "program": "our DFT code", "energy_above_hull_meV_per_atom": 0, "magnetic_order": "none"}, "notes_on_the_results": {"notes": ["These states are calculated without spin–orbit coupling, which would split Th 5f, Th 6d and W 5d."]}, "run_times": {"this_property": ["Our DFT code, r²SCAN single point with density of states (20 atoms, 80 k-points, 640-point k-mesh for the density of states): 1.9 min on 16 vCPUs (Intel Xeon)."]}}